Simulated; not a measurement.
{"formula": "NbV2Se6", "space_group": "C2/m", "property": "magnetocrystalline anisotropy and orbital moments", "method": {"name": "r²SCAN with spin–orbit coupling, in the projected form, by second variation, summed by tetrahedra", "program": "dft", "known_error": "On 20 ferromagnetic metals in our tests, given their measured structures and orders, it had the measured easy direction for 16 and the anisotropy constant within a factor of two for 10, but another order can reverse its sign. r²SCAN has no unique form for spins that can tilt. On 60 random magnets with small cells, in the DFT code but with smearing, older PAW data and coarser k-meshes, the spin–orbit part in its multicollinear form, which we trust less, differed from the projected form's by a median of 21%, and had the other sign for 6. In the projected form, second variation came within 10% of self-consistent runs for 56 of the 58 of those that had both."}, "notes": ["The anisotropy is for 0 K, and includes the dipolar energy. We haven't tested the orbital moments against measurements.", "An element's sites are numbered as they come in the structure.", "The remaining notes are on the crystal's structure and ground state.", "Without a U, r²SCAN+rVV10 can turn an insulating sulfide or selenide with moments into a metal, as r²SCAN did GaV₄S₈ in our tests, though most such metals had no gap in HSE06 either.", "r²SCAN+rVV10 can give a metal moments that are too large, or that the real one lacks, and can choose the wrong order."], "caution": "The crystal's structure or ground state is in some doubt; see the notes after the results.", "structure": {"cell": {"a": 16.041, "b": 3.486, "c": 7.494, "beta": 109.87}, "sites": [["Nb", "2a", 0, 0, 0], ["V", "4i", 0.3269, 0, 0.6592], ["Se", "4i", 0.1694, 0, 0.0931], ["Se", "4i", 0.1664, 0, 0.5782], ["Se", "4i", 0.4966, 0, 0.7432]], "relaxed_in": "r²SCAN+rVV10", "starting_structure": "a calculated one from the Alexandria database"}, "values": {"anisotropy_constant_MJ_per_m3": 0.25, "anisotropy_energy_meV_per_magnetic_atom": 0.15, "easy_axis": "b", "hard_axis": "[1 0 −1]", "direction_is_clear_of_the_k_point_error": true, "spin_magnetisation_T": 0.17, "orbital_moments_μB": {"spins along b": {"Nb": -0.004, "V": -0.022, "Se1": 0.01, "Se2": 0.008, "Se3": 0.005}, "spins along [0.33 0 1]": {"Nb": -0.007, "V": -0.024, "Se1": 0.007, "Se2": 0.008, "Se3": 0.003}}}, "ground_state": {"method": "r²SCAN+rVV10", "program": "dft", "energy_above_hull_meV_per_atom": 37, "magnetic_order": "ferromagnetic", "kind_of_order_is_decided_in_this_method": false}, "notes_on_the_results": {"notes": ["Spin–orbit coupling is added to the collinear state by second variation. In r²SCAN the spin moments within atomic spheres are Nb 0.18, V 1.44, Se1 −0.09, Se2 −0.12, Se3 −0.06 μB.", "The easiest direction is b. Spins along [0.33 0 1] cost 0.153 meV per magnetic atom more, and along [1 0 −1], the hardest, 0.519. The barrier between the first two is K = 0.248 MJ/m³, to within about 0.025 from the k-points and how they are summed.", "In meV per magnetic atom, the energy along [0.33 0 1] less that along b is made of +0.130 from spin–orbit coupling in second variation with smearing, +0.019 from removing the smearing and +0.004 from the dipolar fields between the atoms (without a sample's shape). Half the change in each element's spin–orbit energy is Nb +0.029, V −0.003, Se +0.095. That splits what two elements cause together equally between them, and would add up to the first part if second order were exact.", "Orbital moments are means over a site's atoms, projected on orthogonalised (Löwdin) atomic orbitals, in second variation, and positive where parallel to the atom's spin.", "The anisotropy field 2|K|/M would be 3.58 T and the hardness 3.21, but no field, magnetic hardness or energy product is given as a value where μ₀M is under 0.2 T.", "The dipolar part is summed over the spin density of the run without spin–orbit coupling. It leaves out each atom's field on itself, taking an atom to be all the points that lie nearest to it.", "In its projected form, r²SCAN sees the spin density only along the direction that is being tested, so a tilt of the spins away from that direction has no exchange field.", "The finest k-mesh has 6,075 points. The directions' energies are summed on it by tetrahedra, which have no smearing but converge more slowly with the k-mesh. The density, the spin and orbital moments and the elements' shares have a Gaussian smearing of 0.1 eV. The PAW data and the cutoff, of 495 eV, are the defaults of the DFT code.", "The remaining notes are on the crystal's structure and ground state.", "The magnetic order is undecided, since the lowest states are too close to rank with confidence."]}, "run_times": {"this_property": ["r²SCAN single point (9 atoms, 225 k-points, spin-polarised): 20 s on 8 vCPUs (Intel Xeon).", "NumPy and SciPy, dipolar sum over the spin density: 4 s on 8 vCPUs (Intel Xeon).", "r²SCAN single point with force-theorem magnetic anisotropy, continued from the converged state, 2 runs (9 atoms, 225 k-points, spin-polarised): 2.9 min (1,800-point k-mesh for the non-self-consistent bands) and 7.6 min (6,075-point k-mesh for the non-self-consistent bands) on 8 vCPUs (Intel Xeon).", "Together these used 87 vCPU-minutes."]}}